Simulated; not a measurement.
{"formula": "TlScSe2", "space_group": "R-3m", "property": "Seebeck coefficient against doping and temperature", "of": {"carriers": "holes"}, "method": {"name": "Boltzmann equation at a constant relaxation time, on r²SCAN's bands with spin–orbit coupling and without rVV10", "program": "The DFT code and BoltzTraP2 26.3.1", "known_error": "In our tests on 18 doped crystals with gaps under 1 eV in r²SCAN, it missed 76 measured coefficients by 24 μV/K in the median, and nine in ten by under 100."}, "notes": ["BoltzTraP2 interpolated the bands from 247 k-points that symmetry leaves distinct, and misses further points near the edges by about 1 meV.", "Each mass is that of one parabolic band with as many holes and the same conductivity or Seebeck coefficient. Those are of the holes alone, and count the undoped crystal's own among them.", "The values without an axis are for grains of all orientations side by side.", "While one sign of carrier conducts, the coefficient depends on how the relaxation time changes with energy, and not on its length. The second set of values has scattering in proportion to the density of states, which in doped crystals missed measurements by more, nearly always falling short, and sometimes had the wrong sign.", "The highest power factor is sought among the dopings of 10¹⁷ to 10²¹ per cm³ that give the coefficient the carriers' own sign, and leave the Fermi level within 0.5 eV of the gap.", "Doping only moves the Fermi level in the static crystal's bands, which is crude at 10²¹ per cm³. Phonon drag and polarons are left out, and whether the crystal can be so doped or so heated isn't calculated.", "The remaining notes are on the crystal's structure and ground state.", "Without spin–orbit coupling, a narrow gap in r²SCAN+rVV10 of a compound of Sb, Te, Hg or Tl can be too wide as well as too narrow.", "With spin–orbit coupling a gap in r²SCAN+rVV10 is usually too narrow, so it needn't be nearer the real one than the gap without."], "caution": "Some of these results are doubtful; see the notes after them.", "structure": {"cell": {"a": 3.931, "c": 22.995}, "sites": [["Tl", "3a", 0, 0, 0], ["Sc", "3b", 0, 0, 0.5], ["Se", "6c", 0, 0, 0.232]], "relaxed_in": "r²SCAN+rVV10", "starting_structure": "a calculated one from the Materials Project"}, "values": {"net_doping_per_cm3": [1e+18, 1e+19, 1e+20, 1e+21], "seebeck_coefficient_microvolt_per_K": {"300 K": [340, 157, 45, null], "600 K": [430, 240, 87, null], "900 K": [313, 287, 124, null]}, "seebeck_coefficient_with_scattering_by_density_of_states_microvolt_per_K": {"300 K": [289, 115, 21, null], "600 K": [377, 188, 47, null], "900 K": [366, 234, 73, null]}, "seebeck_coefficient_by_axis_microvolt_per_K": {"a": {"300 K": [342, 160, 48, null], "600 K": [432, 245, 93, null], "900 K": [192, 288, 133, null]}, "c": {"300 K": [338, 156, 43, null], "600 K": [428, 237, 83, null], "900 K": [403, 286, 119, null]}}, "conductivity_over_relaxation_time_1e18_per_ohm_m_s": {"300 K": [0.11, 1.1, 8.9, null], "600 K": [0.1, 0.99, 8.6, null], "900 K": [0.21, 0.94, 8.2, null]}, "conductivity_over_relaxation_time_by_axis_1e18_per_ohm_m_s": {"a": {"300 K": [0.058, 0.57, 5.1, null], "600 K": [0.056, 0.55, 5.0, null], "900 K": [0.13, 0.54, 4.9, null]}, "c": {"300 K": [0.21, 2.0, 16, null], "600 K": [0.19, 1.9, 16, null], "900 K": [0.36, 1.8, 15, null]}}, "undoped_seebeck_coefficient_microvolt_per_K": {"600 K": 385, "900 K": 251}, "undoped_seebeck_coefficient_with_scattering_by_density_of_states_microvolt_per_K": {"600 K": 595, "900 K": 392}, "undoped_seebeck_coefficient_by_axis_microvolt_per_K": {"a": {"600 K": 123, "900 K": 63}, "c": {"600 K": 602, "900 K": 414}}, "undoped_conductivity_over_relaxation_time_1e18_per_ohm_m_s": {"600 K": 0.0088, "900 K": 0.16}, "undoped_conductivity_over_relaxation_time_by_axis_1e18_per_ohm_m_s": {"a": {"600 K": 0.006, "900 K": 0.11}, "c": {"600 K": 0.014, "900 K": 0.26}}, "undoped_carriers_of_each_sign_per_cm3": {"600 K": 7.3e+16, "900 K": 1.5e+18}, "fermi_level_below_the_valence_band_top_eV": {"300 K": [-0.04, 0.04, 0.23, null], "600 K": [-0.13, 0.0, 0.22, null], "900 K": [-0.19, -0.06, 0.2, null]}, "conductivity_mass_in_electron_masses": {"300 K": [0.26, 0.27, 0.32, null], "600 K": [0.28, 0.29, 0.33, null], "900 K": [0.3, 0.31, 0.34, null]}, "seebeck_mass_in_electron_masses": {"300 K": [0.3, 0.3, 0.33, null], "600 K": [0.31, 0.31, 0.33, null], "900 K": [0.32, 0.32, 0.34, null]}, "highest_power_factor_over_relaxation_time_1e10_W_per_m_K2_s": {"300 K": 2.7, "600 K": 7.2, "900 K": 13}, "doping_at_that_power_factor_per_cm3": {"300 K": 1e+19, "600 K": 4e+19, "900 K": 8e+19}, "seebeck_coefficient_at_that_power_factor_microvolt_per_K": {"300 K": 137, "600 K": 136, "900 K": 136}, "gap_of_these_bands_eV": 0.73}, "ground_state": {"method": "r²SCAN+rVV10", "program": "dft", "energy_above_hull_meV_per_atom": 0, "magnetic_order": "none"}, "notes_on_the_results": {"notes": ["The undoped crystal's own electrons and holes change the coefficient by 10 μV/K or more up to 10¹⁸ per cm³ at 900 K, and the second set's often at heavier doping and lower temperature too. Those values hang on the gap, and on giving electrons and holes the same relaxation time. r²SCAN usually makes a gap too narrow. HSE06 gives these bands a gap of 0.88 eV.", "The bands have a gap of 0.73 eV, against a gap of 0.82 eV without spin–orbit coupling.", "Within 0.3 eV of their top, the valence bands have maxima at the zone-boundary point k = (0, 0, 1.5) (one valley). Here k is in the reciprocal axes of the conventional cell. Valleys with a barrier of under 15 meV between them count as one.", "The undoped values hang on the gap, and the coefficient above all on the assumption that electrons and holes have the same relaxation time. At 600 K they hold only for a perfect crystal, since a real one's defects can outnumber so few carriers. At 300 K the gap is too wide for the sums to give them.", "A null Seebeck coefficient at one doping is where the Fermi level would lie over 0.5 eV beyond the gap, which wasn't calculated."]}, "run_times": {"this_property": ["r²SCAN single point, 2 runs (4 atoms): 5 s (100 k-points) and 5 s (400 k-points) on 4 vCPUs (AMD EPYC).", "r²SCAN single point with band energies, 2 runs (4 atoms, 256 k-points): 7 s (bands at 46 k-points) and 8 s (bands at 150 k-points) on 4 vCPUs (AMD EPYC).", "r²SCAN+SOC single point with band energies, 3 runs (4 atoms, 242 k-points): from 15 s (bands at 24 k-points) to 17 s (bands at 50 k-points) on 4 vCPUs (AMD EPYC), summing to 48 s.", "r²SCAN+SOC single point with band energies (4 atoms, 242 k-points, bands at 172 k-points): 11 s on 16 vCPUs (AMD EPYC).", "BoltzTraP2, band interpolation and Boltzmann transport (4 atoms, 5 bands, 247 irreducible k-points): 21 s on 4 vCPUs (Intel Xeon).", "BoltzTraP2, band interpolation and search for valleys (4 atoms, 5 bands, 247 irreducible k-points): 19 s on 4 vCPUs (Intel Xeon).", "Together these used 10 vCPU-minutes."]}}